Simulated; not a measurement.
{"step": "hfac* + HI* → Hhfac* + I*", "abbreviations": {"Hhfac": "hexafluoroacetylacetone (enol), C5H2O2F6", "hfac": "hexafluoroacetylacetonate, C5HO2F6"}, "face": "Ru(0001)", "about": "Part of a network of reactions for the thermal atomic layer deposition of Ru on itself. The slab was cut from the crystal at rev-vdW-DF2's lattice (a = 2.711, c = 4.276 Å), and is 6.4 Å thick, with its lowest 50% of atoms held. In rev-vdW-DF2's tests of this slab with Cl, CO and an adatom, a finer k-mesh than the energies' moved an energy of adsorption by up to 0.01 eV (0.5%), a wider cell (where the site was the same) by 0.01 eV (0.6%), and more held layers by 0.07 eV (3.3%), where the percentages are of those energies' mean size.", "method": "Plane-wave PAW DFT in our DFT code. rev-vdW-DF2 made the structures and vibrations, from starts that learned potentials proposed, and r²SCAN+rVV10, optB88-vdW and RPBE are single points on those structures. optB88-vdW is close kin to rev-vdW-DF2, so their agreement shows little, and RPBE has no dispersion, so it binds large fragments too weakly. A star marks what is adsorbed. Each fragment is alone in its cell on a clean face, where a film that grows is crowded and rough. Energies are electronic, with no zero-point energy unless they say so. The slab is Ru100, with its lowest 50 atoms held, in a cell of 1.59 nm² by 25 Å, with a dipole correction. Its k-mesh is 2×2 shifted for structures and 3×3 shifted for energies, which are extrapolated from a Gaussian smearing of 0.2 eV. Each energy had a search for lower electronic states. rev-vdW-DF2's also tested for a magnet, and the other methods have spin only where it found one. Wavenumbers are with the slab held still, so by the reduced mass the stretch of a bond to one of its atoms is too low, by up to about half where that atom is much the lighter. Reactants and products are each at their lowest found, and apart, from runs that aren't among those timed here. Atoms count as bonded within 1.22 times the sum of their covalent radii plus 0.1 Å, and hollows of different stacking aren't told apart.", "search": "The learned potential PET-MAD began 18 scans and 40 guesses with the bonds half made, and refined the lowest, which it also tried at 24 other places. Another learned potential climbed from 32 copies of the lowest tops. DFT tried 2 of the lowest paths, and a lower one may exist. Moves between sites and conformers are taken to be faster than the step. One calculator jumped between all these structures, which is the likely cause of any warning on its trajectory's energy.", "known_errors": ["Against 15 barriers of small molecules on Ru, Rh, Ir and NiAl, derived from measurements (three are those of functionals that match molecular beams, one of them RPBE), the mean absolute error was 0.41 eV (46% of the mean size) in rev-vdW-DF2, 0.50 (55%) in r²SCAN+rVV10, 0.35 (39%) in optB88-vdW and 0.16 (18%) in RPBE. On average rev-vdW-DF2 put the 7 from the gas 0.56 eV (77%) too low, the 5 splittings on the surface 0.29 eV (31%) too low and the 3 recombinations 0.28 eV (22%) too high. In rev-vdW-DF2, 29 differences between them of over 0.2 eV (0.87 on average) were 58% off, and 86% had the right sign. So rev-vdW-DF2 missed our pass mark (0.2 eV and 25%, with differences under 50% off and 85% right in sign). RPBE met it. Trends between faces are barely tested. No measured case had a halogen, a precursor or a large ligand, or was on Mo or a silicide.", "A random 162 steps were searched again on PET-MAD alone, about three times as hard and from another seed. In rev-vdW-DF2 its top was over 0.1 eV lower (about 14% of a typical barrier) in 24, and that much higher in 11. Only 10 of the lower ones were converged saddles that lead to the products, and those were at most 0.5 eV lower.", "As a test of the program alone, VASP made r²SCAN+rVV10 single points on the same structures for 1099 steps of smaller fragments without spin. Its barriers differed from our DFT code's by a mean 0.004 eV (0.6% of their mean size), and by at most 0.03."], "outcome": "The top is a saddle that was converged on DFT's forces, with a negative curvature along its mode. DFT relaxations from its two sides gave the structures before and after it. Those could stop at 0.05 eV/Å, so either may be a shelf and no true minimum.", "top_above_the_reactants_eV": {"rev-vdW-DF2": -0.27, "r²SCAN+rVV10": -0.3, "optB88-vdW": -0.23, "RPBE": -0.05, "range": "0.25 eV, 118% of their mean size (0.07 eV without RPBE)"}, "reaction_energy_eV": {"rev-vdW-DF2": -1.94, "r²SCAN+rVV10": -2.09, "optB88-vdW": -1.89, "RPBE": -1.87, "range": "0.22 eV, 11% of their mean size (0.20 eV without RPBE)", "signs": "agree"}, "rates": {"about": "By transition-state theory, at kT/h over the highest in free energy of the top and the two sides, with no tunnelling, diffusion or count of equivalent paths. Where two fragments meet, a constant is per site, and is to be multiplied by both coverages. The adsorbate's atoms vibrate harmonically on a rigid slab, with imaginary modes and those under 50 cm⁻¹ raised to that, which understates the entropy of what is loosely bound.", "°C": [200, 300, 400], "forward": {"rev-vdW-DF2_zero_point_change_to_the_top_eV": 0.0, "rev-vdW-DF2_prefactor_over_the_top_at_300_°C_per_s": "3.5e+11", "log10_rate_constant_per_s": {"rev-vdW-DF2": [13.0, 13.1, 13.1], "r²SCAN+rVV10": [13.0, 13.1, 13.1], "optB88-vdW": [13.0, 13.1, 13.1], "RPBE": [12.1, 12.0, 11.9], "range": [0.9, 1.1, 1.2], "range_without_RPBE": [0.0, 0.0, 0.0]}}, "backward": {"rev-vdW-DF2_zero_point_change_to_the_top_eV": -0.15, "rev-vdW-DF2_prefactor_over_the_top_at_300_°C_per_s": "4.0e+12", "log10_rate_constant_per_s": {"rev-vdW-DF2": [-5.1, -1.6, 0.9], "r²SCAN+rVV10": [-6.7, -2.9, -0.2], "optB88-vdW": [-4.5, -1.1, 1.3], "RPBE": [-5.2, -2.1, 0.2], "range": [2.2, 1.8, 1.5], "range_without_RPBE": [2.2, 1.8, 1.5]}}}, "in_rev-vdW-DF2": {"apart": {"hfac*": "O to 2 Ru (×2); C to 1 Ru (×2); C to 2 Ru", "HI*": "I to 1 Ru", "I*": "I to 3 Ru", "Hhfac*": "O to 1 Ru (×2); C to 1 Ru (×3)"}, "along_the_path": {"before": {"eV_against_the_top_on_the_structures_mesh": 0.0, "parting_I15–H16_Å": 1.69, "forming_O6–H16_Å": 2.4, "bonded": "O to 2 Ru (×2); C to 1 Ru (×2); C to 2 Ru; I to 2 Ru"}, "top": {"eV_against_the_top_on_the_structures_mesh": 0.0, "parting_I15–H16_Å": 1.7, "forming_O6–H16_Å": 2.06, "bonded": "O to 2 Ru (×2); C to 1 Ru (×2); C to 2 Ru; I to 2 Ru"}, "after": {"eV_against_the_top_on_the_structures_mesh": -1.41, "parting_I15–H16_Å": 4.01, "forming_O6–H16_Å": 0.98, "bonded": "O to 2 Ru; C to 1 Ru (×2); C to 2 Ru; O to 1 Ru; I to 3 Ru"}}, "at_the_top": {"bonds_to_the_slab_Å": {"O1–Ru(s)": [2.17, 2.17], "C2–Ru(s)": [2.13], "C3–Ru(s)": [2.46, 2.48], "C5–Ru(s)": [2.13], "O6–Ru(s)": [2.16, 2.35], "I15–Ru(s)": [2.7, 2.78]}, "own_bonds_Å": {"O1–C2": 1.39, "C2–C3": 1.46, "C3–C5": 1.46, "C5–O6": 1.39, "C5–C7": 1.52, "C7–F8": 1.38, "C7–F9": 1.36, "C7–F10": 1.35, "C2–C11": 1.53, "C11–F12": 1.36, "C11–F13": 1.36, "C11–F14": 1.35, "I15–H16": 1.7}, "bader_charge_e": -1.27, "bader_charges_e": {"O1": -0.97, "C2": 0.43, "C3": -0.13, "C5": 0.43, "O6": -0.98, "C7": 1.7, "F8": -0.65, "F9": -0.62, "F10": -0.64, "C11": 1.73, "F12": -0.61, "F13": -0.64, "F14": -0.64, "I15": 0.2}, "work_function_eV": {"clean": 5.29, "with_it": 5.09}, "d_band_centre_of_the_bonded_atoms_when_clean_eV": -1.46, "largest_move_of_a_slab_atom_Å": 0.11, "wavenumbers_cm-1": "38i 45 53 55 59 61 76 95 107 110 162 191 231 235 259 292 333 350 363 375 419 446 451 491 509 513 543 557 607 645 681 735 754 771 875 954 965 1015 1053 1080 1084 1154 1164 1204 1226 1382 1690 3082", "structure_Å": "O1 0.00 0.00 1.74; C2 -1.23 -0.60 2.00; C3 -2.44 0.21 2.09; H4 -3.26 -0.31 2.60; C5 -2.61 1.65 2.01; O6 -1.51 2.50 1.83; C7 -3.59 2.21 3.03; F8 -4.10 3.44 2.66; F9 -2.98 2.42 4.23; F10 -4.65 1.40 3.25; C11 -1.11 -1.67 3.08; F12 -0.72 -1.12 4.25; F13 -0.18 -2.62 2.77; F14 -2.28 -2.31 3.30; I15 -1.77 5.95 2.40; H16 -1.59 4.31 2.80; Ru(s) 0.85 -1.05 0.04; Ru(s) -0.47 1.32 0.08; Ru(s) -1.93 -1.11 0.05; Ru(s) -3.30 1.26 0.04; Ru(s) -1.87 3.55 -0.02; Ru(s) -3.24 5.99 0.03; Ru(s) -0.50 5.99 0.02"}}, "notes": ["Whatever has over nine atoms other than H is in a wider cell than the rest. Each energy is taken against its own cell's clean slab.", "In rev-vdW-DF2, r²SCAN+rVV10, optB88-vdW, RPBE the top lies below the reactants or the products, so the barrier is only the rise to the higher of those."], "notes_on_the_results": {"doubts": ["The minimum just before the top, with the reactants side by side, lies 0.27 eV below them apart, so the barrier from there is that much higher."]}, "run_times": ["a search for a fragment's poses with the learned potential PET-MAD (114 atoms): 372 s on 16 vCPUs (AMD EPYC).", "a search for a step's saddles with the learned potential PET-MAD (116 atoms): 3,728 s on 16 vCPUs (Intel Xeon).", "rev-vdW-DF2 search for a saddle and its ends in our DFT code, with the learned potential PET-MAD choosing the steps (116 atoms): 1,200 s on 16 vCPUs (AMD EPYC).", "rev-vdW-DF2 relaxation of a slab in our DFT code (100 atoms): 82 s on 16 vCPUs (AMD EPYC).", "rev-vdW-DF2 single point on a slab in our DFT code, with a search for lower electronic states, 2 runs (100 atoms): 47 to 779 s each on 16 vCPUs (AMD EPYC).", "r²SCAN+rVV10 single point on a slab in our DFT code, with a search for lower electronic states, 2 runs (100 to 116 atoms): 266 to 500 s each on 16 vCPUs (AMD EPYC).", "optB88-vdW single point on a slab in our DFT code, with a search for lower electronic states, 2 runs (100 to 116 atoms): 78 to 178 s each on 16 vCPUs (AMD EPYC, Intel Xeon).", "RPBE single point on a slab in our DFT code, with a search for lower electronic states, 2 runs (100 to 116 atoms): 54 to 110 s each on 16 vCPUs (AMD EPYC).", "searches for saddles and their ends with a learned potential, and not DFT (116 atoms): 26 s on one shared H100.", "a run of our DFT code that needed more memory (116 atoms): 344 s on 16 vCPUs (Intel Xeon).", "rev-vdW-DF2 single point on a slab in our DFT code, with a search for lower electronic states (116 atoms): 1,411 s on 32 vCPUs (Intel Xeon).", "rev-vdW-DF2 force constants of an adsorbate by finite differences in our DFT code, 3 runs (116 atoms): 1,487 to 1,898 s each on 16 vCPUs (AMD EPYC, Intel Xeon)."]}